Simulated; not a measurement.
{"formula": "V2SiO4", "space_group": "Fd-3m", "property": "infrared spectrum", "method": {"name": "r²SCAN+U (U = 1 eV on V), from the harmonic vibrations at Γ and the Born charges, with those charges from Berry phases, and with the electronic permittivity in HSE06", "program": "dft", "known_error": "In our tests of r²SCAN on 200 measured infrared and Raman lines of 41 crystals, half of the frequencies were within 1.6% and nine in ten within 7%, soft ones worst, but no intensity was compared with a measurement; none of those tests was on a magnet."}, "notes": ["In our tests HSE06's electronic permittivity was 5% below the measured one in MnO, and 7 to 25% below PBEsol+U's in four oxides.", "By symmetry, the optical modes are A1g + Eg + 3T2g, seen in Raman spectra alone; 4T1u, seen in infrared spectra alone; and 2A2u + 2Eu + T1g + 2T2u, seen in neither.", "Only a few kinds of bond are examined in naming a mode's motion, so it may also stretch others.", "The magnetic order has less symmetry than the atoms, and the modes are averaged over its domains, so any splitting that it causes is left out.", "The lines are at their harmonic, transverse frequencies. Stability away from Γ wasn't calculated. Intensities are areas, averaged over directions and for a mole of the formula as it's written. A relative one has the largest as 100, and is null where symmetry forbids the line. Only the main shares of the kinetic energy are given.", "The remaining notes are on the crystal's structure and ground state.", "In our tests on oxides, the gap in r²SCAN with a U missed measured ones by 0.5 eV on average, and was about as often too wide as too narrow.", "r²SCAN+U can choose the wrong magnetic order, or give one to a crystal that really has none."], "caution": "Some of these results are doubtful; see the notes after them.", "values": {"infrared_active_lines": 4, "strongest_line_cm-1": 835, "its_intensity_km_per_mol": 3102, "total_intensity_km_per_mol": 4824, "highest_polar_longitudinal_frequency_cm-1": 946, "lines": [{"frequency_cm-1": 209, "symmetry": "T2u", "relative_intensity": null, "raman_active": false, "kinetic_energy": "V 83%, O 17%"}, {"frequency_cm-1": 244, "symmetry": "T1u", "relative_intensity": 0, "raman_active": false, "kinetic_energy": "V 84%"}, {"frequency_cm-1": 283, "symmetry": "Eu", "relative_intensity": null, "raman_active": false, "kinetic_energy": "V 98%"}, {"frequency_cm-1": 312, "symmetry": "T2g", "relative_intensity": null, "raman_active": true, "kinetic_energy": "O 58%, Si 42%", "motion": "shifts SiO₄ groups"}, {"frequency_cm-1": 313, "symmetry": "A2u", "relative_intensity": null, "raman_active": false, "kinetic_energy": "V 99%"}, {"frequency_cm-1": 347, "symmetry": "T1g", "relative_intensity": null, "raman_active": false, "kinetic_energy": "O 100%", "motion": "turns SiO₄ groups"}, {"frequency_cm-1": 396, "symmetry": "T1u", "relative_intensity": 40, "raman_active": false, "kinetic_energy": "V 48%, O 43%", "motion": "stretches V–O"}, {"frequency_cm-1": 400, "symmetry": "Eg", "relative_intensity": null, "raman_active": true, "kinetic_energy": "O 100%", "motion": "bends SiO₄ groups"}, {"frequency_cm-1": 406, "symmetry": "T2u", "relative_intensity": null, "raman_active": false, "kinetic_energy": "O 83%, V 17%", "motion": "turns SiO₄ groups"}, {"frequency_cm-1": 481, "symmetry": "Eu", "relative_intensity": null, "raman_active": false, "kinetic_energy": "O 98%", "motion": "bends SiO₄ groups"}, {"frequency_cm-1": 525, "symmetry": "T1u", "relative_intensity": 15, "raman_active": false, "kinetic_energy": "O 57%, Si 28%, V 16%", "motion": "bends SiO₄ groups"}, {"frequency_cm-1": 567, "symmetry": "T2g", "relative_intensity": null, "raman_active": true, "kinetic_energy": "O 83%, Si 17%", "motion": "bends SiO₄ groups"}, {"frequency_cm-1": 820, "symmetry": "A2u", "relative_intensity": null, "raman_active": false, "kinetic_energy": "O 99%", "motion": "stretches Si–O symmetrically"}, {"frequency_cm-1": 835, "symmetry": "T1u", "relative_intensity": 100, "raman_active": false, "kinetic_energy": "O 59%, Si 41%", "motion": "stretches Si–O antisymmetrically"}, {"frequency_cm-1": 853, "symmetry": "A1g", "relative_intensity": null, "raman_active": true, "kinetic_energy": "O 100%", "motion": "stretches Si–O symmetrically"}, {"frequency_cm-1": 860, "symmetry": "T2g", "relative_intensity": null, "raman_active": true, "kinetic_energy": "O 59%, Si 41%", "motion": "stretches Si–O antisymmetrically"}]}, "structure": {"origin_choice": 2, "cell": {"a": 8.24}, "sites": [["V", "16c", 0, 0, 0], ["Si", "8b", 0.375, 0.375, 0.375], ["O", "32e", 0.2596, 0.2596, 0.2596]], "relaxed_in": "r²SCAN+U (U = 1 eV on V)", "starting_structure": "a calculated one from the Materials Project"}, "ground_state": {"method": "r²SCAN+U", "program": "dft", "energy_above_hull_meV_per_atom": 0, "magnetic_order": "antiferromagnetic"}, "notes_on_the_results": {"notes": ["Those differ slightly, which adds to the error of any difference between the runs, and can by itself fail a check.", "The Born charges, as means over directions and each element's atoms, are 2.06 for V, 3.66 for Si and −1.94 for O. A line's dipole needn't follow from the mean Born charges, since their principal values run from −2.65 to −1.59 for O. A flat surface's strongest phonon polariton, at which the permittivity is −1, lies at 924 cm⁻¹.", "The remaining notes are on the crystal's structure and ground state.", "The crystal's relaxation began in space group Imma with 14 atoms in the primitive cell, and ended within 0.03 Å of the higher symmetry of space group Fd-3m.", "In its magnetic order, a distortion shifts atoms by up to 0.04 Å, which is averaged out in the structure that is given."]}, "run_times": {"this_property": ["r²SCAN+U finite-difference Γ-point phonons with their ground state (28 atoms, 72 k-points, spin-polarised): 24 min on 16 vCPUs (AMD EPYC).", "r²SCAN+U single point with Berry-phase polarisation (28 atoms, 100 k-points, spin-polarised): 96 s on 16 vCPUs (AMD EPYC).", "r²SCAN+U single point with Berry-phase polarisation, 21 runs (28 atoms, 100 k-points, spin-polarised): 37 to 48 s each on 16 vCPUs (AMD EPYC), summing to 14 min.", "HSE06 single point (28 atoms, 3×3×3 k-mesh, spin-polarised): 34 s on 16 vCPUs (AMD EPYC).", "HSE06 DFPT permittivity and Born charges with their ground state (28 atoms, 3×3×3 k-mesh, spin-polarised): 21 min on 32 vCPUs (AMD EPYC).", "Together these used 22 vCPU-hours."]}}